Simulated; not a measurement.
{"formula": "KZnPO4", "space_group": "Pna2_1", "property": "band gap", "method": {"name": "HSE06, without phonons or spin–orbit coupling, but for the values that name the coupling", "program": "dft"}, "notes": ["HSE06's band edges were sought on its k-mesh, at points where the ground state's bands lie at or near their edges, and where its own levels pointed to a narrower gap. So a place that symmetry doesn't fix is usually taken from those bands, and is only rough.", "Coordinates of k are in the reciprocal axes of the conventional cell.", "The remaining notes are on the crystal's structure and ground state.", "A real form can lie above another if it is made at high pressure or temperature. DFT can also misrank two forms, as r²SCAN puts rutile above anatase, and hcp Co above bcc."], "structure": {"cell": {"a": 8.513, "b": 8.991, "c": 5.305}, "sites": [["K", "4a", 0.0029, 0.236, 0], ["Zn", "4a", 0.1965, 0.5845, 0.0092], ["P", "4a", 0.2087, 0.4238, 0.506], ["O", "4a", 0.0303, 0.4214, 0.48], ["O", "4a", 0.2178, 0.9366, 0.7398], ["O", "4a", 0.235, 0.7815, 0.1404], ["O", "4a", 0.2375, 0.0592, 0.1637]], "relaxed_in": "r²SCAN", "starting_structure": "a calculated one from the Materials Project"}, "values": {"band_gap_eV": 6.04, "gap_type": "indirect, but nearly direct", "valence_top_at": "near k = (0.08, 0, 0.25)", "conduction_bottom_at": "Γ", "least_direct_gap_eV": 6.06, "least_direct_gap_at": "Γ", "band_gap_with_spin_orbit_eV": 6.04}, "ground_state": {"method": "r²SCAN", "program": "dft", "energy_above_hull_meV_per_atom": 10, "band_gap_eV": 4.77, "magnetic_order": "none"}, "notes_on_the_results": {"notes": ["Spin–orbit coupling doesn't change the gap in r²SCAN on this structure, and so is taken not to change HSE06's.", "The remaining notes are on the crystal's structure and ground state.", "The crystal lies 10 meV per atom above another structure of this formula, one from the Materials Project in space group P6_3."], "on_the_method": {"known_error": "In our tests on 19 crystals other than halides to which it gave over 6 eV, HSE06 missed the measured gap, mostly an edge of absorption, by 0.65 eV on average, and was usually too narrow."}}, "run_times": {"this_property": ["HSE06 single point with band energies (28 atoms, 16 k-points, bands at 2 k-points): 61 s on 16 vCPUs (AMD EPYC).", "r²SCAN+SOC single point with band energies (28 atoms, 24 k-points, with a search for the band edges over many further k-points): 1.9 min on 16 vCPUs (AMD EPYC).", "Together these used 47 vCPU-minutes.", "Of these, the runs added for a study of the band edges with spin–orbit coupling (methods run: r²SCAN+SOC) used 31 vCPU-minutes.", "A calculation may also rest on runs that weren't added for it."]}}